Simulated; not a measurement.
{"formula": "FeGaO3", "space_group": "Pna2_1", "property": "dielectric response", "method": {"name": "r²SCAN+U (U = 2.5 eV on Fe) finite displacements for the vibrations and the Born charges, by forces and Berry phases, and HSE06 perturbation theory for the electronic permittivity, at 0 K, in its magnetic order", "program": "dft", "known_error": "In our tests of this method on magnetic insulators in which HSE06 gave a value, most of them with a U, the electronic permittivity was typically 5% from the measured one (12 crystals, whose mean errors reached 10%), and the static one typically 7% (15, many measured at room temperature, whose mean errors reached 21%)."}, "notes": ["Perturbation theory here doesn't take r²SCAN with spin, so the electronic permittivity is HSE06's, on the same structure.", "The indices and the reflectance, at normal incidence, hold well below the gap and above the vibrations, and the polarisability is by Clausius and Mossotti's relation. A single permittivity is a mean over directions, and the single index and the reflectance follow from the mean electronic permittivity. The principal indices are listed lowest first, and the birefringence is their spread.", "Tensors have x along a and y in the plane of a and b, and a Born tensor is that of the atom at its site's listed position, with a row for each direction of the field. An element's sites are numbered in the structure's order.", "The listed frequencies are harmonic, at Γ and transverse, with each degenerate set given once. Stability away from Γ wasn't calculated.", "The static permittivity is for a cell that keeps its shape, so it leaves out any part from a piezoelectric strain.", "The remaining notes are on the crystal's structure and ground state.", "In our tests on oxides, the gap in r²SCAN with a U missed measured ones by 0.5 eV on average, and was about as often too wide as too narrow.", "r²SCAN+U can choose the wrong magnetic order, or give one to a crystal that really has none."], "structure": {"cell": {"a": 5.088, "b": 8.731, "c": 9.418}, "sites": [["Fe", "4a", 0.1717, 0.0318, 0], ["Fe", "4a", 0.1859, 0.3476, 0.2134], ["Ga", "4a", 0.1733, 0.3472, 0.7957], ["Ga", "4a", 0.1835, 0.6612, 0.9887], ["O", "4a", 0.0124, 0.1693, 0.8563], ["O", "4a", 0.0143, 0.4885, 0.3647], ["O", "4a", 0.0184, 0.8219, 0.872], ["O", "4a", 0.1544, 0.3376, 0.5986], ["O", "4a", 0.159, 0.6685, 0.6239], ["O", "4a", 0.1591, 0.0004, 0.5948]], "relaxed_in": "r²SCAN+U (U = 2.5 eV on Fe)", "starting_structure": "a calculated one from the Materials Project"}, "values": {"static_permittivity": 17.1, "electronic_permittivity": 4.61, "ionic_permittivity": 12.5, "refractive_index": 2.15, "principal_refractive_indices": [2.121, 2.129, 2.191], "birefringence": 0.07, "reflectance_below_the_gap": 0.133, "electronic_polarisability_Å3_per_formula_unit": 6.82, "static_permittivity_tensor": [[18.4, 0, 0], [0, 16.4, 0], [0, 0, 16.6]], "electronic_permittivity_tensor": [[4.8, 0, 0], [0, 4.53, 0], [0, 0, 4.5]], "born_charges_e": [{"site": "Fe1", "mean": 3.64, "tensor": [[3.86, 0.05, 0.1], [-0.04, 3.55, 0.31], [0.14, 0.22, 3.52]]}, {"site": "Fe2", "mean": 3.69, "tensor": [[3.96, 0.11, -0.15], [-0.06, 3.48, 0.11], [-0.12, -0.16, 3.62]]}, {"site": "Ga1", "mean": 2.99, "tensor": [[2.95, -0.12, -0.04], [-0.09, 2.93, -0.14], [0.07, -0.15, 3.11]]}, {"site": "Ga2", "mean": 3.42, "tensor": [[3.55, 0.15, -0.06], [0.05, 3.61, -0.23], [-0.02, -0.1, 3.11]]}, {"site": "O1", "mean": -2.07, "tensor": [[-2.22, -0.08, -0.37], [-0.06, -2.06, 0.49], [-0.43, 0.64, -1.93]]}, {"site": "O2", "mean": -2.29, "tensor": [[-2.26, 0.08, -0.16], [0.26, -2.33, -0.19], [-0.11, -0.09, -2.27]]}, {"site": "O3", "mean": -2.53, "tensor": [[-2.64, -0.24, 0.37], [-0.18, -2.32, -0.41], [0.32, -0.39, -2.61]]}, {"site": "O4", "mean": -2.32, "tensor": [[-2.02, -0.11, -0.05], [-0.04, -2.29, -0.01], [-0.07, -0.09, -2.64]]}, {"site": "O5", "mean": -2.26, "tensor": [[-2.65, -0.11, 0.64], [-0.05, -2.24, -0.8], [0.57, -0.72, -1.9]]}, {"site": "O6", "mean": -2.28, "tensor": [[-2.52, 0.16, -0.72], [0.02, -2.33, 0.78], [-0.5, 0.7, -2.0]]}], "infrared_active_frequencies_cm-1": [90, 115, 121, 124, 128, 131, 150, 151, 151, 155, 157, 173, 175, 177, 181, 201, 211, 212, 223, 229, 233, 237, 240, 242, 243, 252, 255, 261, 264, 272, 279, 283, 290, 292, 299, 300, 304, 321, 325, 328, 341, 346, 350, 352, 359, 364, 367, 375, 381, 393, 395, 401, 401, 412, 429, 432, 445, 447, 450, 466, 473, 484, 503, 517, 521, 530, 546, 564, 588, 590, 594, 614, 618, 634, 636, 637, 641, 663, 663, 673, 679, 690, 693, 703, 724, 730, 749], "permittivity_that_each_adds": [0.03, 0.21, 0.04, 0.5, 0.63, 0.37, 0.02, 0.14, 0.03, 0.0, 0.01, 0.01, 0.0, 0.08, 0.36, 0.0, 0.06, 1.54, 0.13, 0.01, 0.04, 0.04, 0.61, 0.01, 0.07, 0.1, 0.4, 0.33, 0.1, 0.09, 0.03, 0.01, 0.83, 0.15, 0.07, 0.02, 0.0, 0.05, 0.09, 0.14, 0.55, 0.03, 0.28, 0.03, 0.13, 0.41, 0.04, 0.14, 0.11, 0.04, 0.0, 0.19, 0.08, 0.27, 1.0, 0.25, 0.36, 0.05, 0.16, 0.15, 0.0, 0.2, 0.02, 0.07, 0.0, 0.01, 0.04, 0.06, 0.0, 0.04, 0.01, 0.04, 0.0, 0.0, 0.06, 0.03, 0.04, 0.05, 0.0, 0.01, 0.0, 0.07, 0.09, 0.01, 0.01, 0.0, 0.0], "other_optical_frequencies_cm-1": [99, 126, 133, 159, 169, 180, 201, 219, 230, 260, 267, 285, 301, 314, 332, 374, 389, 416, 432, 446, 470, 524, 533, 576, 604, 611, 647, 688, 689, 732], "highest_polar_longitudinal_frequency_cm-1": 759}, "ground_state": {"method": "r²SCAN+U", "program": "dft", "energy_above_hull_meV_per_atom": 10, "magnetic_order": "ferrimagnetic"}, "notes_on_the_results": {"notes": ["Of the 12.5 that the ions add to the mean permittivity, 1.54 comes from the vibration at 212 cm⁻¹ (kinetic energy 67% O, 21% Ga and 13% Fe) and 1.00 from that at 429 cm⁻¹ (87% O and 10% Fe). The lowest vibration that adds 0.1 or more is at 115 cm⁻¹ (49% Fe, 38% Ga and 13% O), and adds 0.21. The polar vibrations' mean frequency, weighted by what each adds and taken over inverse squares, is 225 cm⁻¹.", "The lowest optical vibration's kinetic energy is 46% Ga, 31% Fe and 23% O, and the highest one's 87% O.", "For comparison, the crystal was relaxed again and calculated wholly in PBEsol, with a U of 3.5 eV on Fe. Its volume there is the same. Its gap on the k-mesh is then 1.97 eV. That gives a mean electronic permittivity of 5.92 and a static one of 19.7, with the lowest vibration at 86 cm⁻¹. That relaxation, and any run in PBEsol with phonons or Berry phases, count in this record's times, but not in its values.", "The remaining notes are on the crystal's structure and ground state.", "Its opposed Fe moments are equal, as in an antiferromagnet, and it counts as ferrimagnetic only because no symmetry relates their sites."]}, "run_times": {"this_property": ["r²SCAN+U finite-difference Γ-point phonons with their ground state (40 atoms, 54 k-points, spin-polarised): 48 min on 16 vCPUs (Intel Xeon).", "r²SCAN+U single point with Berry-phase polarisation, 61 runs (40 atoms, 72 k-points, spin-polarised): 43 s to 2.5 min each on 16 vCPUs, summing to 96 min.", "HSE06 single point (40 atoms, 12 k-points, spin-polarised): 97 s on 16 vCPUs (Intel Xeon).", "HSE06 DFPT permittivity and Born charges with their ground state (40 atoms, 12 k-points, further k-points of its own for the field's response, spin-polarised): 17 min on 32 vCPUs (Intel Xeon).", "PBEsol+U single point (40 atoms, 24 k-points, spin-polarised): 80 s on 4 vCPUs (Intel Xeon).", "PBEsol+U single point (40 atoms, 90 k-points, spin-polarised): 68 s on 16 vCPUs (Intel Xeon).", "PBEsol+U relaxation (40 atoms, 24 k-points, spin-polarised, 5 steps): 17 s on 16 vCPUs (AMD EPYC).", "PBEsol+U single point with band energies, 3 runs (40 atoms, 90 k-points, spin-polarised): from 37 s (bands at 21 k-points) to 91 s (bands at 37 k-points) on 16 vCPUs, summing to 3.2 min.", "PBEsol+U DFPT Γ-point phonons, permittivity and Born charges with their ground state (40 atoms, 54 k-points, further k-points of its own for the field's response, spin-polarised): 21 min on 16 vCPUs (Intel Xeon).", "Together these used 55 vCPU-hours."]}}